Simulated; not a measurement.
{"formula": "RbOsSbO6", "space_group": "Imma", "property": "magnetic ground state among collinear orders", "method": {"name": "r²SCAN", "program": "dft", "known_error": "On oxides and halides that come out as metals without a U in our tests, it told rightly whether a magnet has a net moment or is an antiferromagnet in 25 of 44, and gave moments to 32 of 38 that have no magnetic order. Its competing phases and elements may have used any of our builds. Put on one zero, their energies agreed within 0.13 meV per atom in nine of ten, but about one magnetic run in fifty ended in another state."}, "notes": ["The moments are spins alone, and a site's is that within a sphere whose radius is about 0.4 of its atom's shortest bond. That holds only a third to three quarters of a 4d or 5d ion's spin.", "The values with spin–orbit coupling rest on a further run, with no atom moved and the spins started along c. All the others leave it out.", "Without a U, r²SCAN can turn an insulating oxide or halide with moments into a metal.", "The magnetic orders were compared without spin–orbit coupling, which is strong on Os, and can change which is lowest.", "r²SCAN can give a metal moments that are too large, or that the real one lacks, and can choose the wrong order."], "caution": "Some of these results are doubtful; see the notes after them.", "values": {"magnetic_order": "antiferromagnetic", "kind_of_order_is_decided_in_this_method": true, "net_moment_μB_per_formula_unit": 0.0, "site_moments_μB": {"Os": [0.73, -0.73]}, "with_spin_orbit": {"sizes_of_spin_moments_μB": {"Os": 0.68}}, "without_it_on_the_same_k_points": {"sizes_of_spin_moments_μB": {"Os": 0.73}}, "list_of_orders": [{"order": "parallel spins", "energy_meV_per_magnetic_atom": 0}, {"order": "spins opposed in none of the Os–Os pairs at 3.60 Å and half at 6.26 Å", "energy_meV_per_magnetic_atom": 5.8}, {"order": "spins opposed in none of the Os–Os pairs at 3.60 Å and 3/4 at 6.26 Å", "energy_meV_per_magnetic_atom": 8.1}, {"order": "spins opposed in none of the Os–Os pairs at 3.60 Å and all at 6.26 Å", "energy_meV_per_magnetic_atom": 11.6}, {"order": "the ground state's order (spins opposed in all of the Os–Os pairs at 3.60 Å and all at 6.26 Å)", "energy_meV_per_magnetic_atom": 19.9}]}, "structure": {"cell": {"a": 7.189, "b": 7.228, "c": 10.192}, "sites": [["Rb", "4e", 0, 0.25, 0.6337], ["Os", "4a", 0, 0, 0], ["Sb", "4c", 0.25, 0.25, 0.25], ["O", "4e", 0, 0.25, 0.3271], ["O", "4e", 0, 0.25, 0.9465], ["O", "16j", 0.1877, 0.0456, 0.1272]], "relaxed_in": "r²SCAN", "starting_structure": "a calculated one from the Alexandria database"}, "ground_state": {"method": "r²SCAN", "program": "dft", "energy_above_hull_meV_per_atom": 23}, "notes_on_the_results": {"notes": ["By their coarse meshes of k-points, the list's energies can be several meV off.", "Spins are opposed in all of the Os–Os pairs at 3.61 Å. The spins form alternating (011) layers, 2.9 Å apart. The pairs that O bridges at over 140° are Os–O–Os at 3.61 Å (146°), all opposed.", "This is the lowest state found from 11 collinear starts. The list's distances and energies, per Os, are from rougher runs with fewer k-points, on the structure relaxed from parallel spins. With the two compared states relaxed and with the full k-points, this state lies 4.4 meV per Os below parallel spins. The list leaves out further states, from +25 up.", "This order ends lower than in the list, after a relaxation that shifts atoms by up to 0.09 Å.", "This order would keep the crystal's symmetry, but gains by a distortion that changes it, to which another order led.", "Spin–orbit coupling takes the ground state's density of states at the Fermi level from 0.09 to 0.18 per eV per atom."]}}